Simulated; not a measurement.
{"material": "amorphous SiO₂/largely crystalline HfO₂ with an oxide layer of 50% Dy and 50% Gd, at 3.6×10¹⁴ cations/cm²", "family": "thinner and thicker dipole layers between amorphous silica and largely crystalline hafnia", "design": {"dopant": "Dy", "codopant": "Gd", "share": 50, "cations": 4}, "added_cations_1e14_per_cm2": {"Dy": 1.81, "Gd": 1.81}, "method": "Learned potentials made this structure. NEP89 quenched the two films, and PET-MAD relaxed them, and then, with every mass set to 25 u, melted the middle of the stack at 5000 K, held it at 3200 K for 4.5 ps, cooled it to 1400 K in 9 ps and then to 100 K, and relaxed it. r²SCAN in VASP at 420 eV (PAW, Γ point, dipole correction) then relaxed it for up to 12 steps, towards 0.12 eV/Å. Atoms tagged 0 stayed where the potentials put them, and those tagged 2 moved as one body. A threshold shift is the vacuum step of a blank, which is the same stack with a layer of HfO₂, less this stack's. The learned potential is poor for open 4f shells, so it melted Y in place of Dy, and only the DFT relaxation tells the two apart. There Dy is trivalent, with its 4f electrons held in the core, so their levels are left out of the gap. The learned potential is poor for open 4f shells, so it melted Y in place of Gd, and only the DFT relaxation tells the two apart. There Gd is trivalent, with its 4f electrons held in the core, so their levels are left out of the gap. Our DFT code has no PAW file of Eu, Gd or Yb with 4f in the core, so VASP calculated these cells. The undoped ones are our DFT code's. The blank's layer has as many cations as this one. What HSE06 adds to the blank is taken from a blank with eight. No cell was tested for whether bonds still join the silica to the hafnia.", "check_against_measurements": "At this dose the method failed its check. With La, Al and Y, mean shifts from the blank were 0.165 V off, where predicting no shift gives 0.166, though the three came out in the measured order. From the stack with no layer, which wasn't the check's zero, they were 0.05 V off. The measured values were interpolated or scaled from other doses, and the other elements and quantities are unchecked at this one. Measured with Dy alone, in other stacks: about −0.25 V from a 1 nm cap, of which an unknown share reached the interface (Van Elshocht et al., Journal of Vacuum Science and Technology B 27, 209, 2009). Measured with Gd alone, in other stacks: about −0.35 V from a cap of unknown dose, though +0.11 V without the gate's silicon overlayer (Caraveo-Frescas et al., Applied Physics Letters, 2012).", "limits": "There is no silicon channel, gate metal or fixed charge, and the layer was put at the interface by hand. The potentials have no explicit long-range electrostatics. PET-MAD's energies favour large dipoles more than r²SCAN's do, so it probably exaggerates differences between layers. The slab's free faces can set its gap. The melt's height is fixed by an assumed volume for each oxide, which the added thickness mostly repeats.", "note": "This is one small glass. Its step scatters from glass to glass by 0.6 to 1.2 V, depending on the layer, so only the mean of many is a prediction. A state's shares are of its weight inside VASP's PAW spheres, and another division would give other shares.", "caution": "Some of these results are doubtful; see the notes after them.", "zero_of_the_shifts": "The blank only adds HfO₂ to HfO₂, which should shift nothing, yet its vacuum step lies 0.21 ± 0.05 V from that of the stack with no layer, for an unknown cause. So the zero of these shifts is unsure by about that much, and those from the blank were mostly more negative than the measured ones.", "threshold_shift_of_all_cells_V": {"mean": -0.305, "standard_error": 0.072, "cells": 127, "mean_from_the_stack_with_no_layer": -0.09}, "r2SCAN": {"vacuum_step_hafnia_less_silica_eV": -1.298, "slab_gap_eV": 3.749, "highest_filled_state_shares": {"O": 0.89, "Si": 0.0, "Hf": 0.1, "Gd": 0.01, "Dy": 0.0}, "lowest_empty_state_shares": {"O": 0.21, "Si": 0.0, "Hf": 0.78, "Gd": 0.0, "Dy": 0.01}, "threshold_shift_V": 0.027, "largest_force_left_eV_per_angstrom": 0.119, "dopants": {"Dy": {"effective_coordination_number": 4.47, "oxygen_bond_angstrom": 2.242, "share_of_its_oxygens_on_Si": 0.78, "share_of_its_oxygens_on_Hf": 0.44}, "Gd": {"effective_coordination_number": 4.64, "oxygen_bond_angstrom": 2.253, "share_of_its_oxygens_on_Si": 0.7, "share_of_its_oxygens_on_Hf": 0.6}}, "Si_O_Si_bridges": 38, "oxygens_on_one_Si": 20, "O_O_bonds": 0}, "structure_from_the_learned_potentials": {"cell_angstrom": [10.5, 10.5, 28.0], "elements": "O Si O O O Si Si Si Si O O Si O O O O Si O O O O O O Si O Si O O O O O Si O O O O Si O O Si O O Si O Si Si O O O Si Si Si Si O Si Si O Si O O O Si Si O O O O O O O O O O Hf O O O Hf Hf Hf O O O Hf O O O O Hf Hf Hf Hf O Hf Hf O O O O O Hf Hf O O O Hf Hf Hf O O O O O O O Hf O O O O O O O Hf O O Hf Hf Hf O O Hf O O O O Hf O O O O O O Hf O Gd O Dy O Gd Dy O O O", "tags": "1001110111111100000110001101011101111010101110000101000111010000011100012222111221212111111121221122212122212222111211122112121221112211221122121111111111", "positions_angstrom": [[3.746, 0.138, 9.891], [4.524, 10.298, 5.82], [1.972, 4.996, 6.366], [0.867, 2.607, 13.525], [9.002, 3.834, 13.568], [6.067, 3.61, 11.375], [3.104, 3.962, 6.937], [4.006, 6.875, 16.565], [4.335, 1.068, 11.122], [0.831, 8.155, 10.401], [2.265, 8.998, 12.426], [0.764, 8.938, 11.852], [3.131, 2.082, 11.299], [7.421, 4.413, 10.805], [4.598, 0.019, 7.458], [3.506, 0.895, 5.157], [0.924, 6.164, 6.832], [7.426, 4.479, 6.214], [9.435, 8.549, 8.53], [5.544, 6.798, 16.149], [7.168, 6.684, 9.359], [1.912, 10.171, 6.762], [0.801, 6.593, 8.401], [9.848, 1.529, 6.165], [0.308, 10.457, 11.469], [10.183, 3.238, 12.595], [3.828, 8.836, 5.596], [9.61, 2.275, 11.411], [4.62, 3.964, 6.27], [2.95, 2.871, 16.406], [4.693, 6.456, 9.076], [10.333, 7.438, 9.388], [3.237, 8.404, 8.115], [3.816, 2.214, 14.017], [6.051, 3.913, 12.931], [5.746, 2.018, 11.002], [2.4, 6.132, 14.218], [7.57, 10.186, 7.414], [7.723, 6.16, 14.383], [2.565, 8.672, 6.64], [10.14, 8.192, 12.714], [9.697, 3.078, 6.571], [8.26, 0.655, 14.089], [5.492, 7.502, 11.338], [5.781, 7.421, 9.766], [2.15, 1.126, 6.04], [9.974, 0.565, 7.478], [9.91, 5.659, 6.448], [6.497, 2.114, 6.801], [4.716, 4.87, 9.135], [7.138, 0.727, 6.23], [9.393, 0.677, 11.25], [8.919, 4.444, 6.919], [8.658, 4.427, 8.538], [4.135, 9.626, 8.743], [8.12, 5.41, 9.714], [5.54, 8.895, 9.185], [3.856, 3.371, 15.132], [6.092, 4.233, 8.416], [4.747, 4.371, 10.683], [2.488, 2.455, 6.936], [8.942, 10.105, 8.296], [6.124, 3.7, 6.872], [1.508, 7.546, 6.158], [8.492, 1.073, 5.385], [0.832, 6.055, 14.27], [8.758, 0.257, 9.803], [9.41, 6.323, 10.26], [3.309, 4.565, 8.402], [6.03, 0.002, 5.284], [0.724, 1.404, 5.308], [0.446, 4.5, 11.905], [3.638, 2.722, 21.025], [5.388, 3.839, 21.306], [0.141, 5.249, 20.824], [5.381, 5.21, 22.775], [9.158, 6.484, 18.5], [7.172, 2.754, 18.26], [6.849, 7.814, 15.118], [7.141, 1.256, 22.416], [7.138, 10.499, 20.834], [7.106, 1.788, 14.286], [1.887, 10.459, 22.788], [3.734, 2.978, 18.292], [7.135, 7.973, 21.017], [7.893, 0.968, 17.878], [2.884, 1.081, 18.443], [7.666, 9.823, 14.874], [4.114, 8.26, 12.521], [4.447, 10.246, 18.011], [10.435, 4.871, 18.546], [1.051, 0.983, 19.125], [3.626, 5.25, 20.824], [7.172, 3.978, 14.659], [8.891, 3.837, 21.309], [8.884, 5.212, 22.776], [1.557, 9.429, 19.209], [5.38, 3.779, 19.165], [8.893, 10.46, 22.786], [5.388, 10.46, 22.789], [5.385, 9.09, 21.316], [3.601, 6.538, 19.132], [3.635, 10.498, 20.832], [10.34, 8.856, 16.858], [0.14, 2.722, 21.027], [3.631, 6.501, 22.41], [1.888, 3.84, 21.313], [0.112, 8.03, 18.566], [0.14, 0.0, 20.828], [0.134, 7.974, 21.02], [5.392, 2.402, 22.835], [1.88, 7.653, 22.839], [8.895, 3.648, 19.179], [5.556, 6.625, 19.14], [5.726, 9.191, 19.147], [3.639, 1.253, 22.416], [7.524, 8.461, 16.961], [7.657, 3.571, 16.572], [4.646, 10.153, 16.14], [1.891, 2.402, 22.843], [5.386, 7.65, 22.838], [8.885, 8.984, 19.224], [5.28, 1.623, 17.994], [7.133, 6.503, 22.405], [3.65, 5.491, 17.436], [7.131, 5.248, 20.82], [7.194, 7.674, 18.787], [8.886, 9.09, 21.312], [0.14, 1.251, 22.416], [8.432, 0.302, 12.525], [2.952, 4.575, 14.465], [8.871, 10.196, 16.765], [7.142, 2.724, 21.022], [8.881, 7.652, 22.836], [9.504, 0.941, 15.1], [1.803, 3.414, 19.167], [1.884, 9.09, 21.313], [3.634, 7.973, 21.026], [0.153, 4.198, 16.782], [3.677, 8.035, 17.7], [1.885, 5.21, 22.786], [8.889, 2.403, 22.842], [5.362, 8.575, 14.007], [0.134, 6.504, 22.409], [5.311, 3.828, 15.553], [5.223, 0.508, 14.315], [0.1, 1.038, 17.498], [2.576, 3.715, 12.355], [1.429, 6.456, 18.8], [9.689, 6.141, 12.996], [0.628, 2.474, 15.75], [4.665, 10.425, 12.25], [3.025, 7.122, 15.326], [3.148, 6.436, 12.804]]}, "structure_after_r2SCAN": {"cell_angstrom": [10.5, 10.5, 28.0], "elements": "O Si O O O Si Si Si Si O O Si O O O O Si O O O O O O Si O Si O O O O O Si O O O O Si O O Si O O Si O Si Si O O O Si Si Si Si O Si Si O Si O O O Si Si O O O O O O O O O O Hf O O O Hf Hf Hf O O O Hf O O O O Hf Hf Hf Hf O Hf Hf O O O O O Hf Hf O O O Hf Hf Hf O O O O O O O Hf O O O O O O O Hf O O Hf Hf Hf O O Hf O O O O Hf O O O O O O Hf O Gd O Dy O Gd Dy O O O", "tags": "1001110111111100000110001101011101111010101110000101000111010000011100012222111221212111111121221122212122212222111211122112121221112211221122121111111111", "positions_angstrom": [[3.759, 0.152, 9.887], [4.524, 10.298, 5.82], [1.972, 4.996, 6.366], [0.934, 2.616, 13.529], [9.064, 3.842, 13.542], [6.097, 3.6, 11.388], [3.104, 3.962, 6.937], [4.132, 6.937, 16.568], [4.341, 1.082, 11.123], [0.831, 8.142, 10.412], [2.307, 8.963, 12.418], [0.804, 8.964, 11.843], [3.17, 2.132, 11.315], [7.444, 4.402, 10.807], [4.598, 0.019, 7.458], [3.506, 0.895, 5.157], [0.924, 6.164, 6.832], [7.426, 4.479, 6.214], [9.435, 8.549, 8.53], [5.644, 6.871, 16.078], [7.174, 6.681, 9.38], [1.912, 10.171, 6.762], [0.801, 6.593, 8.401], [9.848, 1.529, 6.165], [0.386, 10.482, 11.415], [10.259, 3.254, 12.587], [3.828, 8.836, 5.596], [9.695, 2.301, 11.39], [4.62, 3.964, 6.27], [3.138, 2.861, 16.488], [4.699, 6.452, 9.076], [10.335, 7.441, 9.388], [3.237, 8.404, 8.115], [3.863, 2.286, 14.055], [6.114, 3.876, 12.951], [5.766, 2.014, 10.997], [2.482, 6.18, 14.278], [7.57, 10.186, 7.414], [7.8, 6.167, 14.377], [2.565, 8.672, 6.64], [10.156, 8.275, 12.725], [9.697, 3.078, 6.571], [8.408, 0.666, 14.122], [5.492, 7.521, 11.336], [5.784, 7.424, 9.764], [2.15, 1.126, 6.04], [9.974, 0.565, 7.478], [9.91, 5.659, 6.448], [6.497, 2.114, 6.801], [4.716, 4.865, 9.146], [7.138, 0.727, 6.23], [9.465, 0.703, 11.231], [8.919, 4.444, 6.919], [8.658, 4.427, 8.538], [4.135, 9.626, 8.743], [8.128, 5.405, 9.721], [5.544, 8.895, 9.179], [3.96, 3.432, 15.19], [6.092, 4.233, 8.416], [4.781, 4.382, 10.701], [2.488, 2.455, 6.936], [8.942, 10.105, 8.296], [6.124, 3.7, 6.872], [1.508, 7.546, 6.158], [8.492, 1.073, 5.385], [0.913, 6.144, 14.248], [8.786, 0.264, 9.808], [9.423, 6.32, 10.259], [3.309, 4.565, 8.402], [6.03, 0.002, 5.284], [0.724, 1.404, 5.308], [0.54, 4.515, 11.914], [3.898, 2.674, 21.002], [5.648, 3.791, 21.283], [0.402, 5.201, 20.801], [5.642, 5.162, 22.752], [9.406, 6.464, 18.491], [7.413, 2.738, 18.254], [6.973, 7.847, 15.096], [7.401, 1.208, 22.392], [7.399, 10.452, 20.81], [7.264, 1.808, 14.346], [2.147, 10.412, 22.764], [3.984, 2.879, 18.34], [7.396, 7.925, 20.993], [8.157, 0.989, 17.81], [3.133, 1.012, 18.459], [7.816, 9.826, 14.888], [4.181, 8.291, 12.555], [4.686, 10.19, 18.043], [10.675, 4.855, 18.539], [1.295, 0.946, 19.122], [3.887, 5.202, 20.801], [7.28, 3.998, 14.664], [9.152, 3.79, 21.286], [9.145, 5.165, 22.753], [1.794, 9.391, 19.201], [5.614, 3.746, 19.161], [9.154, 10.412, 22.762], [5.649, 10.413, 22.766], [5.646, 9.043, 21.293], [3.88, 6.484, 19.126], [3.896, 10.45, 20.809], [10.556, 8.81, 16.842], [0.401, 2.675, 21.004], [3.892, 6.453, 22.386], [2.149, 3.792, 21.289], [0.374, 8.004, 18.549], [0.4, -0.047, 20.805], [0.395, 7.927, 20.996], [5.652, 2.355, 22.812], [2.141, 7.605, 22.816], [9.144, 3.622, 19.17], [5.82, 6.598, 19.108], [5.98, 9.147, 19.148], [3.9, 1.206, 22.392], [7.733, 8.411, 16.939], [7.793, 3.598, 16.57], [4.88, 10.128, 16.173], [2.151, 2.355, 22.82], [5.647, 7.603, 22.814], [9.138, 8.949, 19.206], [5.534, 1.566, 18.031], [7.394, 6.456, 22.382], [3.846, 5.53, 17.407], [7.391, 5.201, 20.797], [7.471, 7.633, 18.771], [9.147, 9.043, 21.289], [0.401, 1.204, 22.393], [8.542, 0.344, 12.545], [2.987, 4.615, 14.581], [9.083, 10.137, 16.754], [7.403, 2.676, 20.999], [9.142, 7.605, 22.813], [9.682, 0.908, 15.112], [2.052, 3.347, 19.177], [2.145, 9.043, 21.29], [3.894, 7.926, 21.002], [0.37, 4.129, 16.795], [3.881, 8.056, 17.763], [2.145, 5.163, 22.763], [9.15, 2.356, 22.819], [5.494, 8.624, 13.976], [0.395, 6.457, 22.386], [5.435, 3.872, 15.557], [5.34, 0.561, 14.321], [0.351, 0.969, 17.503], [2.642, 3.752, 12.42], [1.659, 6.419, 18.788], [9.738, 6.186, 12.976], [0.844, 2.41, 15.759], [4.652, 10.447, 12.267], [3.078, 7.194, 15.39], [3.291, 6.449, 12.89]]}, "notes_on_the_results": {"known_limit": "Where our DFT code holds a lanthanide's 4f shell in the core, it uses pslibrary's PAW files with an added f projector. That projector was set by agreement with VASP, so a repeat in VASP isn't wholly independent. "}, "run_times": ["melt and quench of 2 cells with the learned potential PET-MAD, 64 runs (154 atoms): 1,922 to 4,210 s each on 4 vCPUs (AMD EPYC, Intel Xeon).", "r²SCAN relaxation in VASP, 128 runs (154 atoms): 624 to 10,352 s each on 16 vCPUs (AMD EPYC, Intel Xeon).", "HSE06 single point in VASP, 4 runs (154 atoms): 999 to 1,909 s each on 16 vCPUs (AMD EPYC, Intel Xeon)."]}